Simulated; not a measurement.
{"formula": "Na2ZrF6", "space_group": "P2_1/c", "property": "electric field gradients and quadrupole couplings", "method": {"name": "r²SCAN", "program": "dft", "known_error": "In our tests on 74 crystals, 83 quadrupole couplings of various elements lay typically 10% from the measured ones, and within 25% four times in five, though small ones can be far off."}, "notes": ["The gradients are for atoms at rest. Vzz is the tensor's principal value of largest size. A coupling is the size of eQVzz/h, for the isotope's tabulated quadrupole moment Q (Stone, IAEA, INDC(NDS)-0833, 2021). A site's number counts its element's sites in the structure's order.", "The remaining notes are on the crystal's structure and ground state.", "The gap of a halide in r²SCAN is typically 25 to 35% too narrow, by our tests."], "caution": "Some of these results are doubtful; see the notes after them.", "values": {"sites": {"Na1": {"Vzz_1e21_V_per_m2": 0.53, "asymmetry": 0.96, "Vzz_axis": "at 48° to its shortest bond (to F)", "isotope": "23Na", "quadrupole_coupling_size_MHz": 1.34, "highest_NQR_line_MHz": 0.767}, "Na2": {"Vzz_1e21_V_per_m2": 0.9, "asymmetry": 0.45, "Vzz_axis": "at 74° to its shortest bond (to F)", "isotope": "23Na", "quadrupole_coupling_size_MHz": 2.26, "highest_NQR_line_MHz": 1.17}, "Zr": {"Vzz_1e21_V_per_m2": -6.04, "asymmetry": 0.47, "isotope": "91Zr", "quadrupole_coupling_size_MHz": 25.7, "highest_NQR_line_MHz": 7.41}, "F1": {"Vzz_1e21_V_per_m2": 5.03, "asymmetry": 0.27}, "F2": {"Vzz_1e21_V_per_m2": 4.94, "asymmetry": 0.59}, "F3": {"Vzz_1e21_V_per_m2": 3.83, "asymmetry": 0.6}, "F4": {"Vzz_1e21_V_per_m2": 4.94, "asymmetry": 0.82}, "F5": {"Vzz_1e21_V_per_m2": 3.78, "asymmetry": 0.77}, "F6": {"Vzz_1e21_V_per_m2": 5.01, "asymmetry": 0.4}}}, "structure": {"cell": {"a": 5.542, "b": 5.359, "c": 15.991, "beta": 94.87}, "sites": [["Na", "4e", 0.1733, -0.0075, 0.0922], ["Na", "4e", 0.2536, 0.5292, 0.2518], ["Zr", "4e", 0.3238, 0.0462, 0.4013], ["F", "4e", 0.0656, 0.2142, 0.3186], ["F", "4e", 0.1091, 0.7417, 0.8631], ["F", "4e", 0.1498, 0.2318, 0.9776], ["F", "4e", 0.3712, 0.6775, 0.0128], ["F", "4e", 0.4308, 0.1876, 0.6468], ["F", "4e", 0.4817, 0.7162, 0.6681]], "relaxed_in": "r²SCAN", "starting_structure": "a measured one from the Crystallography Open Database"}, "ground_state": {"method": "r²SCAN", "program": "dft", "energy_above_hull_meV_per_atom": 1, "magnetic_order": "none"}, "notes_on_the_results": {"notes": ["Where the asymmetry is near 1, Vzz's sign and axis say little."]}, "run_times": {"this_property": ["r²SCAN single point with electric field gradients (36 atoms, 100 k-points): 16 s on 16 vCPUs (AMD EPYC)."]}}